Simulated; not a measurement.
{"formula": "Mn4Co8GeSi3", "space_group": "R-3m", "property": "plasma frequency and Fermi velocity", "method": {"name": "r²SCAN", "program": "The DFT code and BoltzTraP2 26.3.1", "known_error": "In our tests on 28 metals, its plasma frequencies missed the measured ones by 13% in the median and were mostly too high, most of all in the magnets Fe and FeSn, at 1.7 and 2.6 times the measured."}, "notes": ["BoltzTraP2 interpolated the bands from 6860 irreducible k-points. The sums over the Fermi surface are at 300 K, without spin–orbit coupling. The plasma frequency is Drude's, unscreened. All electrons are taken to have one mean free path λ, which isn't calculated. Correlations that make electrons heavier are left out.", "These are the figures of the magnetic order that is given, and can change much with that order.", "The remaining notes are on the crystal's structure and ground state.", "r²SCAN puts the magnetic metals Cr, Fe and Co too low in energy beside many of their compounds, so one that has been made can seem unstable, most of all where that element is among its competing phases.", "r²SCAN can give a metal moments that are too large, or that the real one lacks, and can choose the wrong order."], "structure": {"cell": {"a": 3.966, "c": 38.876}, "sites": [["Mn", "6c", 0, 0, 0.1254], ["Mn", "6c", 0, 0, 0.3757], ["Co", "6c", 0, 0, 0.0638], ["Co", "6c", 0, 0, 0.1874], ["Co", "6c", 0, 0, 0.3116], ["Co", "6c", 0, 0, 0.438], ["Ge", "3a", 0, 0, 0], ["Si", "3b", 0, 0, 0.5], ["Si", "6c", 0, 0, 0.2495]], "relaxed_in": "r²SCAN", "starting_structure": "a guess, made by putting other elements into another crystal's structure, and relaxing or resizing it with learned potentials"}, "values": {"plasma_frequency_eV": 4.44, "rms_fermi_velocity_1e5_m_per_s": 5.57, "resistivity_times_mean_free_path_1e-16_ohm_m2": 14.6, "lowest_plasma_frequency_eV": 4.11, "highest_plasma_frequency_eV": 4.59, "resistivity_times_mean_free_path_along_best_axis_1e-16_ohm_m2": 13.6, "resistivity_times_mean_free_path_along_worst_axis_1e-16_ohm_m2": 17.2, "spin_polarisation_of_current_percent": 100}, "ground_state": {"method": "r²SCAN", "program": "dft", "energy_above_hull_meV_per_atom": 1, "magnetic_order": "ferromagnetic"}, "notes_on_the_results": {"notes": ["The plasma frequency is 4.59 eV in the ab plane and 4.11 along c, with a root mean square of 4.44.", "The resistivity times λ is 13.6 × 10⁻¹⁶ Ω m² in the ab plane and 17.2 along c, with a harmonic mean of 14.6.", "The mean plasma frequency is 4.44 eV for the majority spin and 0.02 eV for the minority spin, which add in squares. In these sums the two spins have 0.27 and 0.00 states per eV and atom. With one relaxation time, the current's spin polarisation is 100%, in favour of the majority spin."]}, "run_times": {"this_property": ["r²SCAN single point with band energies, 50 runs (16 atoms, 1,352 k-points, spin-polarised): from 43 s (bands at 49 k-points) to 89 s (bands at 298 k-points) on 16 vCPUs (AMD EPYC), summing to 52 min.", "BoltzTraP2, band interpolation and Boltzmann transport, 5 runs (16 atoms): from 11 s (16 bands, 49 irreducible k-points) to 55 s (17 bands, 2,475 irreducible k-points) on 4 vCPUs (AMD EPYC), summing to 1.9 min.", "BoltzTraP2, band interpolation and Boltzmann transport (16 atoms, 17 bands, 6,860 irreducible k-points): 6.5 min on 32 vCPUs (AMD EPYC).", "Together these used 18 vCPU-hours."]}}